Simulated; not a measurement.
{"formula": "PdCu5Zn4", "space_group": "C2/m", "property": "relaxed structure and formation energy", "method": {"name": "r²SCAN", "program": "dft", "known_error": "On alloys and other crystals with few anions or none in our tests, it missed measured formation enthalpies by 0.05 eV per atom and volumes by 1.5% on average. Its competing phases and elements may have used any of our builds. Put on one zero, their energies agreed within 0.13 meV per atom in nine of ten, but about one magnetic run in fifty ended in another state."}, "notes": ["A learned potential took the relaxation's first steps, and DFT finished it. No distortion of lower symmetry was looked for, except any that an order of spins or orbitals brings, so the crystal may be unstable against one.", "The hull is built from a list of measured and predicted phases of these elements, in the same method. Most of those were relaxed by a learned potential and then loosely by DFT, which in a few left the potential's cell as it was.", "In our tests the cohesive energies of 22 transition metals missed by 0.4 eV per atom on average, and a compound carries its elements' errors in proportion.", "The states at the Fermi level are averaged over about 0.1 eV.", "A label such as Cu1 counts that element's sites, in the structure's order.", "The formation energy is relative to fcc Pd (ferromagnetic in r²SCAN, unlike the real metal; the moments lower that metal by about 10 meV per Pd atom), fcc Cu and hcp Zn.", "Our list of phases has no other structure of this formula, so none was compared."], "structure": {"cell": {"a": 13.397, "b": 3.701, "c": 5.233, "beta": 103.6}, "sites": [["Pd", "2a", 0, 0, 0], ["Cu", "2c", 0, 0, 0.5], ["Cu", "4i", 0.1997, 0, 0.5993], ["Cu", "4i", 0.3961, 0, 0.2045], ["Zn", "4i", 0.2004, 0, 0.1008], ["Zn", "4i", 0.4019, 0, 0.6905]], "relaxed_in": "r²SCAN", "before_relaxation": {"source": "a calculated one from the Alexandria database", "space_group": "C2/m", "cell": {"a": 13.579, "b": 3.868, "c": 5.221, "beta": 105.89}, "sites": [["Pd", "2a", 0, 0, 0], ["Cu", "2c", 0, 0, 0.5], ["Cu", "4i", 0.1985, 0, 0.5989], ["Cu", "4i", 0.3973, 0, 0.2019], ["Zn", "4i", 0.2009, 0, 0.1006], ["Zn", "4i", 0.4015, 0, 0.6921]]}}, "values": {"formation_energy_eV_per_atom": -0.167, "energy_above_hull_meV_per_atom": 26, "cohesive_energy_eV_per_atom": 3.11, "band_gap_eV": 0.0, "states_at_fermi_level_per_eV_per_atom": 0.29, "unenhanced_sommerfeld_coefficient_mJ_per_K2_per_mol_of_atoms": 0.68, "density_g_per_cm3": 9.03, "volume_Å3_per_atom": 12.61, "magnetic_order": "none", "dimensions_of_bonding": 3, "is_polar": false, "nearest_neighbours_Å": {"Cu–Zn": 2.53, "Cu–Cu": 2.6, "Pd–Zn": 2.6}, "neighbours": {"Pd": "6 Zn (4 at 2.60 and 2 at 2.61 Å) and 6 Cu (2 at 2.62 and 4 at 2.69 Å) [cuboctahedron]", "Cu1": "6 Cu at 2.60 Å, 4 Zn at 2.60 Å and 2 Pd at 2.62 Å [cuboctahedron]", "Cu2": "7 Zn at 2.57 to 2.64 Å and 5 Cu (3 at 2.60 and 2 at 2.64 Å) [cuboctahedron]", "Cu3": "6 Zn at 2.53 to 2.71 Å, 4 Cu at 2.60 Å and 2 Pd at 2.69 Å [cuboctahedron]", "Zn1": "7 Cu at 2.55 to 2.62 Å, 1 Pd at 2.61 Å and 4 Zn (2 at 2.64 and 2 at 2.68 Å) [cuboctahedron]", "Zn2": "8 Cu at 2.53 to 2.71 Å, 2 Pd at 2.60 Å and 2 Zn at 2.68 Å [cuboctahedron]"}, "shortest_distances_of_other_pairs_Å": {"Pd–Pd": 3.7}, "lowest_mixture_of_other_formulas": [{"formula": "Cu3Zn", "space_group": "Pm-3m", "share_of_atoms": 0.526, "formation_energy_eV_per_atom": -0.076, "structure_is_by_analogy": true}, {"formula": "Cu5Zn8", "space_group": "I-43m", "share_of_atoms": 0.274, "formation_energy_eV_per_atom": -0.126, "structure_is_from": "the Materials Project"}, {"formula": "PdZn", "space_group": "P4/mmm", "share_of_atoms": 0.2, "formation_energy_eV_per_atom": -0.596, "structure_is_from": "the Materials Project"}], "energy_above_that_mixture_meV_per_atom": 26}, "notes_on_the_results": {"notes": ["No lower state came from starting with parallel spins."]}, "run_times": {"relaxation_and_ground_state": ["The learned potential PET-MAD, first guess at the structure, which DFT may not use (10 atoms): 18 s on 4 vCPUs (AMD EPYC).", "r²SCAN single point, 2 runs (10 atoms): 14 s (80 k-points, spin-polarised) and 14 s (280 k-points, light settings) on 4 vCPUs (AMD EPYC).", "r²SCAN single point, 3 runs (10 atoms): from 8 s (280 k-points, spin-polarised, light settings) to 18 s (756 k-points) on 16 vCPUs (AMD EPYC), summing to 35 s.", "r²SCAN relaxation, 2 runs (10 atoms): 12 s (336 k-points, 8 steps) and 24 s (756 k-points, 7 steps) on 16 vCPUs (AMD EPYC).", "r²SCAN single point with band energies (10 atoms, 405 k-points, bands at 432 k-points): 16 s on 16 vCPUs (AMD EPYC).", "Together these used 26 vCPU-minutes."]}}